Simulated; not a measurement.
{"formula": "Ag4GaAl2", "space_group": "P3m1", "property": "optical response and colour of a metal", "method": {"name": "r²SCAN", "program": "dft", "known_error": "In our tests on 21 metals, its reflectance near 633 nm missed the measured one by 4 percentage points in the median, but by 19 to 28 in copper, TiN and AuAl₂, and in an earlier test by 38 in VN."}, "notes": ["The spectrum is that of independent particles, without local fields or spin–orbit coupling. The free electrons' damping isn't calculated, but taken as 0.1 eV. The transitions between bands are smeared by 0.1 eV, and their lifetimes, which would smooth peaks and dips, are left out.", "A reflectance is a flat surface's at normal incidence, and the colour is that of its mirror reflection in daylight. They and ε are means over polarisations. The film is free-standing and has that mean ε, and the sunlight is AM1.5G. The sphere is far smaller than the wavelength, and a value for a range is a mean over photon energy.", "r²SCAN puts the filled d bands of Ag too high, so any transitions from them begin too low, in a true metal by some tenths of an eV.", "The lowest plasmon is taken as the first energy at which ε₁ rises through zero with an ε₂ under 2, or under 5 if that zero is sharp. The strongest peak of energy loss can lie far higher. Over 8 eV ε₁ often grazes zero, so the plasmon can be many eV wide, and another zero could have counted. Its energy hasn't been tested against measurement."], "structure": {"cell": {"a": 2.937, "c": 15.624}, "sites": [["Ag", "1a", 0, 0, 0], ["Ag", "1a", 0, 0, 0.279], ["Ag", "1b", "1/3", "2/3", 0.4313], ["Ag", "1b", "1/3", "2/3", 0.7183], ["Ga", "1c", "2/3", "1/3", 0.5734], ["Al", "1c", "2/3", "1/3", 0.1412], ["Al", "1c", "2/3", "1/3", 0.8583]], "relaxed_in": "r²SCAN", "starting_structure": "a calculated one from the Alexandria database"}, "values": {"unscreened_plasma_energy_of_free_electrons_eV": 6.54, "least_unscreened_plasma_energy_over_polarisations_eV": 5.84, "polarisation_of_plasmon_and_onset": "across c", "lowest_plasmon_eV": 10.43, "interband_onset_eV": null, "reflectance_percent": {"450 nm": 75, "550 nm": 73, "633 nm": 73, "650 nm": 73}, "permittivity_at_633_nm": {"ε1": -19, "ε2": 26}, "interband_ε2": {"0.5 eV": 123, "0.75 eV": 71, "1 eV": 53, "1.25 eV": 37, "1.5 eV": 27, "2 eV": 24, "3 eV": 9.1, "5 eV": 3.6}, "plasmonic_quality_−ε1/ε2_at_633_nm": 0.72, "colour_CIELAB": {"L*": 89, "a*": 1, "b*": -1, "C*": 2}, "sunlight_absorbed_by_an_opaque_piece_percent": 23, "daylight_through_a_10_nm_film_percent": 16, "width_of_hyperbolic_range_eV": 0.0, "absorption_of_a_small_sphere_in_water_um2_per_um3": {"400 to 700 nm": 9.9, "700 to 1350 nm": 3.0}, "mean_interband_ε2_from_800_to_2500_nm": 57}, "ground_state": {"method": "r²SCAN", "program": "dft", "energy_above_hull_meV_per_atom": 41, "magnetic_order": "none"}, "notes_on_the_results": {"notes": ["The free electrons' plasma energy is 6.54 eV (6.9 across c and 5.8 along c). The plasmon is given for light polarised across c, where the crystal conducts best. With the transitions between bands, the lowest plasmon lies at 10.43 eV, where that polarisation's ε₁ rises through zero and ε₂, with the free electrons' part, is 1.5.", "For light polarised across c, the ε₂ of the transitions between bands is already over 1 at 0.3 eV, the lowest energy that is looked at, so no onset is given. A clear window, in which it stays under 1 just above the plasmon, is looked for only where the plasmon lies under 5 eV.", "At 633 nm, by axis, ε is −23 + 23i across c and −9.1 + 30i along c. Depending on the polarisation, it reflects 77% across c and 66% along c, a contrast of 11 points.", "The absorption of a small sphere of it in water has no strong, clear peak between 0.5 and 5 eV, but rises to 162 μm² per μm³ by 5 eV. The sphere's plasmon needs ε₁ near −3.5 and a small ε₂.", "The remaining notes are on the crystal's structure and ground state.", "The crystal's relaxation began in space group Cm with 7 atoms in the primitive cell, and ended within 0.03 Å of the higher symmetry of space group P3m1."]}, "run_times": {"this_property": ["r²SCAN single point with independent-particle optics (7 atoms, 480 k-points, 85 bands, k·p interpolation between the k-points): 2.6 min on 4 vCPUs (AMD EPYC)."]}}